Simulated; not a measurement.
{"formula": "BaCaGe", "space_group": "Pnma", "property": "band gap", "method": {"name": "HSE06, without phonons or spin–orbit coupling, but for the values that name the coupling", "program": "dft"}, "values": {"band_gap_eV": 0.67, "gap_type": "direct", "valence_top_at": "Γ", "conduction_bottom_at": "Γ", "least_direct_gap_eV": 0.67, "band_gap_with_spin_orbit_eV": 0.67}, "structure": {"cell": {"a": 8.601, "b": 5.092, "c": 9.135}, "sites": [["Ba", "4c", 0.0276, 0.25, 0.1765], ["Ca", "4c", 0.1419, 0.25, 0.5759], ["Ge", "4c", 0.2827, 0.25, 0.8931]], "relaxed_in": "r²SCAN", "starting_structure": "a calculated one from the Materials Project"}, "ground_state": {"method": "r²SCAN", "program": "dft", "energy_above_hull_meV_per_atom": 0, "band_gap_eV": 0.47, "magnetic_order": "none"}, "notes_on_the_results": {"notes": ["Spin–orbit coupling doesn't change the gap in r²SCAN on this structure, and so is taken not to change HSE06's."], "on_the_method": {"known_error": "In our tests on 27 semiconductors to which it gave under 1 eV, HSE06 missed the measured gap by 0.2 eV on average."}}, "run_times": {"this_property": ["HSE06 single point with band energies (12 atoms, 54 k-points, bands at 1 k-point): 87 s on 32 vCPUs (AMD EPYC).", "r²SCAN+SOC single point with band energies (12 atoms, 54 k-points, with a search for the band edges): 6.0 min on 16 vCPUs (AMD EPYC).", "Together these used 2.4 vCPU-hours.", "Of these, the runs added for a study of the band edges with spin–orbit coupling used 96 vCPU-minutes."]}}